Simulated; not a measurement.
{"formula": "Sr2Au2Pb", "space_group": "Cmmm", "property": "electric field gradients and quadrupole couplings", "method": {"name": "r²SCAN", "program": "dft", "known_error": "These runs use's own PAW data, which differ from the ground state's."}, "notes": ["The gradients are for atoms at rest. Vzz is the tensor's principal value of largest size. A coupling is the size of eQVzz/h, for the isotope's tabulated quadrupole moment Q (Stone, IAEA, INDC(NDS)-0833, 2021).", "Spin–orbit coupling is left out, which can move the gradients at and beside Au and Pb. In our tests it moved some heavy elements' by next to nothing, and Bi's in Bi₂Se₃ by over half.", "We haven't compared a gradient at Pb with measurement, so the known error doesn't cover it."], "caution": "Some of these results are doubtful; see the notes after them.", "structure": {"cell": {"a": 4.596, "b": 15.652, "c": 3.979}, "sites": [["Sr", "4i", 0, 0.1297, 0], ["Au", "4j", 0, 0.3019, 0.5], ["Pb", "2c", 0.5, 0, 0.5]], "relaxed_in": "r²SCAN", "starting_structure": "a guess, made by putting other elements into another crystal's structure, and relaxing or resizing it with learned potentials"}, "values": {"sites": {"Sr": {"Vzz_1e21_V_per_m2": 1.16, "asymmetry": 0.47, "isotope": "87Sr", "quadrupole_coupling_size_MHz": 8.57, "highest_NQR_line_MHz": 1.4}, "Au": {"Vzz_1e21_V_per_m2": 30.2, "asymmetry": 0.22, "Vzz_axis": "along c", "isotope": "197Au", "quadrupole_coupling_size_MHz": 399, "highest_NQR_line_MHz": 201}, "Pb": {"Vzz_1e21_V_per_m2": 21.2, "asymmetry": 0.74}}}, "ground_state": {"method": "r²SCAN", "program": "dft", "energy_above_hull_meV_per_atom": 0, "magnetic_order": "none"}, "notes_on_the_results": {"notes": ["By Löwdin's projections in the DFT code, Au's d orbitals hold 9.71 electrons, and dxy + dx²−y² − (dxz + dyz)/2 − dz² is −0.01, with z along the axis of Vzz. These counts move charge from anions to cations, so they compare only between sites with like neighbours, and to about 0.03 electron. A positive imbalance makes Vzz more positive, but uneven p orbitals, which aren't counted, often outweigh it.", "The gradient at Au is less sure than the known error says. Those of linear gold(I) were 11 to 38% too small, and those of square-planar gold(III) up to 1.9 mm/s off, most of all where the measured one is near zero.", "At Sr and Pb, a coarser mesh of k-points may change the gradient by up to a quarter, or by 0.04 × 10²¹ V/m² where it is small.", "The remaining notes are on the crystal's structure and ground state.", "Learned potentials relaxed some other structures of this formula and put them higher, and DFT didn't calculate them, so one may still be lower."]}, "run_times": {"this_property": ["r²SCAN single point with electric field gradients (5 atoms, 2,880 k-points): 1.8 min on 4 vCPUs (Intel Xeon).", "r²SCAN single point with electric field gradients on a coarser k-mesh as a check (5 atoms, 1,296 k-points): 38 s on 4 vCPUs (Intel Xeon).", "r²SCAN single point (5 atoms, 640 k-points): 34 s on 4 vCPUs (Intel Xeon).", "Together these used 12 vCPU-minutes."]}}